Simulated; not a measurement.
{"formula": "Sr2La4As3O2", "space_group": "I4/mmm", "property": "orbital make-up of the electronic states", "method": {"name": "r²SCAN+rVV10, with Löwdin's projections of the states", "program": "our DFT code", "known_error": "In our tests on 61 crystals, our DFT code and VASP agreed within 0.05 eV on a centre and 1 point on a share nine times in ten, but another choice of orbitals often changes a share by 10 to 60% of itself, and typically moves a centre by 0.1 eV, or by 0.3 for an early metal's d and 0.7 for a metal's p."}, "notes": ["Our DFT code projects the states on free atoms' orbitals, made orthogonal by Löwdin's method, and our own script averages over energy, so counts and shares are approximate.", "A shell's centre is the mean energy of the middle 80% of its filled states, over all its element's atoms, and its marks are the means around their 10% and 90% points. Its count includes its share of the bonds, so a formally empty shell has one too.", "What a shell has below the lowest energy that is counted, as in the 2s bands of N, O and F, is left out, so its count can be short.", "Energies are from the Fermi level, and states are counted down to −12 eV, or −17 for As 4s. A shell may have gaps between its marks, so its centre is a mean and needn't be a level. Weight in a distant band can pull a mark far out, and the centre too.", "Densities of states are of both spins, and are converged to about 5%, except beside narrow peaks and in dips. Those at the Fermi level are averaged over about 0.1 eV, so beside a steep edge they take in its tail.", "The rest of the states lies in shells that aren't named, such as most elements' outer s, or in no orbital, as between the atoms. Most metals' empty p shells aren't projected on, so their neighbours' counts and shares take in part of that weight.", "The empty d shell of Sr is projected on for the shares, and not for the counts.", "The d shells of Sr and La are wide enough to take in part of the neighbours' states, so their weight in the filled states and at the Fermi level can be too high.", "The f shell of La is empty in the free atom, so its count is mixed in from other states, and its weight in the filled states and at the Fermi level depends much on the projection."], "structure": {"cell": {"a": 4.792, "c": 24.852}, "sites": [["Sr", "4e", 0, 0, 0.2996], ["La", "8g", 0, 0.5, 0.0796], ["As", "2a", 0, 0, 0], ["As", "4e", 0, 0, 0.1717], ["O", "4e", 0, 0, 0.3986]], "relaxed_in": "r²SCAN+rVV10", "starting_structure": "a calculated one from the Alexandria database"}, "values": {"filled_shells": {"La 5d": {"electrons_per_atom": 1.9, "centre_eV": -2.9, "lower_mark_eV": -7.4, "upper_mark_eV": -0.3}, "La 4f": {"electrons_per_atom": 0.2, "centre_eV": -2.94, "lower_mark_eV": -5.6, "upper_mark_eV": -0.4}, "As 4s": {"electrons_per_atom": 1.6, "centre_eV": -10.65, "lower_mark_eV": -11.0, "upper_mark_eV": -10.4}, "As 4p": {"electrons_per_atom": 4.2, "centre_eV": -2.66, "lower_mark_eV": -3.5, "upper_mark_eV": -2.0}, "O 2p": {"electrons_per_atom": 4.8, "centre_eV": -5.17, "lower_mark_eV": -5.9, "upper_mark_eV": -4.3}}, "states_at_the_fermi_level_per_eV_per_atom": 0.21, "mean_states_per_eV_per_atom_in_ranges_from_the_fermi_level": {"−1.5 to 0 eV": 0.18, "−0.3 to 0 eV": 0.23, "0 to 0.3 eV": 0.23, "0 to 1.5 eV": 0.74}, "shares_at_the_fermi_level_percent": {"La 5d": 79, "La 4f": 9, "Sr 4d": 3, "As 4p": 3, "O 2p": 1, "the rest": 4}, "states_at_the_fermi_level_per_eV_per_atom_of_its_element": {"Sr 4d": 0.04, "La 5d": 0.45, "La 4f": 0.054, "As 4s": 0.001, "As 4p": 0.022, "O 2p": 0.01}}, "ground_state": {"method": "r²SCAN+rVV10", "program": "our DFT code", "energy_above_hull_meV_per_atom": 48, "magnetic_order": "none"}, "notes_on_the_results": {"notes": ["Within 1.5 eV of the Fermi level the density of states, per eV and atom and averaged over about 0.1 eV, is highest (1.53) at the upper end of that range. Unaveraged, it is under 0.002, as in a gap or a very light band, from about −1.59 to −1.24 eV."]}, "run_times": {"this_property": ["Our DFT code, r²SCAN+rVV10 single point with density of states, 2 runs (11 atoms, 8×8×8 k-mesh, 14×14×14 k-mesh for the density of states): 49 to 50 s each on 16 vCPUs (AMD EPYC).", "Of these, the runs added for the analysis of the shells (methods run: r²SCAN+rVV10) used 13 vCPU-minutes.", "Of these, the runs added for the analysis of the Fermi level (methods run: r²SCAN+rVV10) used 13 vCPU-minutes.", "A calculation may also rest on runs that weren't added for it."]}}